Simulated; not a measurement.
{"formula": "Cs3SbS3", "space_group": "P2_13", "property": "spin–orbit splittings at the band edges", "method": {"name": "r²SCAN with spin–orbit coupling", "program": "dft", "known_error": "In our tests on 11 semiconductors with no atom heavier than tellurium, r²SCAN's split-off energies were typically 5% under the measured ones (in Carrier and Wei, arXiv:cond-mat/0403409), while its gaps are usually too narrow, and its spin splittings have had only one test against measurement (Sakano et al., arXiv:1205.3005)."}, "notes": ["The bands, and so the gap, were made self-consistent with spin–orbit coupling, with no atom moved.", "Coordinates of k are in the reciprocal axes of the conventional cell.", "The remaining notes are on the crystal's structure and ground state.", "The gap in r²SCAN+rVV10 is typically 20 to 30% too narrow, by our tests."], "caution": "The crystal's structure or ground state is in some doubt; see the notes after the results.", "structure": {"cell": {"a": 10.214}, "sites": [["Cs", "4a", 0.0595, 0.0595, 0.0595], ["Cs", "4a", 0.5636, 0.5636, 0.5636], ["Cs", "4a", 0.8197, 0.8197, 0.8197], ["Sb", "4a", 0.279, 0.279, 0.279], ["S", "12b", 0.0515, 0.2582, 0.3467]], "relaxed_in": "r²SCAN+rVV10", "starting_structure": "a calculated one from the Materials Project"}, "values": {"r²SCAN_gap_without_the_coupling_eV": 3.01, "r²SCAN_gap_with_the_coupling_eV": 2.98, "valence_top_at": "X", "conduction_bottom_at": "near k = (0.42, 0.42, 0.42)", "valence_spin_splitting_meV": 0, "valence_spin_splitting_coefficient_α_eV_Å": 0.06, "conduction_spin_splitting_meV": 17}, "ground_state": {"method": "r²SCAN+rVV10", "program": "dft", "energy_above_hull_meV_per_atom": 0, "magnetic_order": "none"}, "notes_on_the_results": {"notes": ["Without the coupling, neither edge is a threefold level that lies clear of the other bands, so no split-off energy is given.", "Spins at the valence edge: the band's two branches lie within 1 meV of each other. Near X they part by 2αk, with a linear coefficient α of 0.06 eV Å along [1 0 0] and next to nothing across it. The spins keep mostly to one axis, along [1 0 0]. Their component along it makes up 100% of their squared length, with each direction of k weighted by its splitting squared. The points that are equivalent to it, or nearly, have other axes, and over them all the share is 33%. Rashba's pattern makes up 0% of the spins' squared length, with the same weights.", "Spins at the conduction edge: the next level's spin isn't opposed to the edge's. The edge and the nearest level with an opposed spin lie 17 meV apart. The edge lies 0.089 Å⁻¹ from R, where time reversal makes them meet, and 16 meV lower than the band there. At R the level is fourfold, or nearly, so no one linear coefficient describes it.", "The remaining notes are on the crystal's structure and ground state.", "Learned potentials relaxed some other structures of this formula and put them higher, and DFT didn't calculate them, so one may still be lower."]}, "run_times": {"this_property": ["r²SCAN single point (28 atoms, 3×3×3 k-mesh): 32 s on 4 vCPUs (AMD EPYC).", "r²SCAN single point (28 atoms, 54 k-points): 22 s on 16 vCPUs (AMD EPYC).", "r²SCAN single point with band energies, 3 runs (28 atoms, 3×3×3 k-mesh): from 32 s (bands at 14 k-points) to 34 s (bands at 22 k-points) on 16 vCPUs (AMD EPYC), summing to 99 s.", "r²SCAN+SOC single point with band energies (28 atoms, 3×3×3 k-mesh, with a search for the band edges over many further k-points): 4.6 min on 16 vCPUs (AMD EPYC).", "Together these used 1.8 vCPU-hours."]}}